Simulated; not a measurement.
{"formula": "RbYO2", "space_group": "R-3m", "property": "effective masses", "method": {"name": "r²SCAN without spin–orbit coupling or phonons, as the bare bands' conductivity masses, averaged over each edge's carriers at 300 K", "program": "The DFT code and BoltzTraP2 26.3.1", "known_error": "In our tests against HSE06 with spin–orbit coupling, r²SCAN's mean masses were 8% off for the electrons of 12 semiconductors and 13% off for the holes of nine, which were mostly too light."}, "notes": ["A carrier's mass is the harmonic mean over directions.", "The distance to the next band is the least at one k-point, among the states within 0.1 eV of the edge.", "Coordinates of k are in the reciprocal axes of the conventional cell.", "The remaining notes are on the crystal's structure and ground state.", "The gap in r²SCAN is typically 20 to 30% too narrow, by our tests."], "caution": "Some of these results are doubtful; see the notes after them.", "values": {"electron_mass_mₑ": 0.6, "electron_masses_by_direction_mₑ": {"in the ab plane": 0.58, "along c": 0.65}, "electron_density_of_states_mass_mₑ": 1.3, "effective_density_of_conduction_states_at_300_K_per_cm3": 3.9e+19, "conduction_bottom_at": "zone-boundary point k = (0, 0.5, 1)", "distance_to_the_next_conduction_band_eV": 2.44, "hole_mass_mₑ": 2.2, "hole_masses_by_direction_mₑ": {"in the ab plane": 2.0, "along c": 2.9}, "hole_density_of_states_mass_mₑ": 9.6, "effective_density_of_valence_states_at_300_K_per_cm3": 7.4e+20, "valence_top_at": "near k = (0.27, 0, 1.06)", "distance_to_the_next_valence_band_eV": 0.0}, "structure": {"cell": {"a": 3.482, "c": 19.517}, "sites": [["Rb", "3a", 0, 0, 0], ["Y", "3b", 0, 0, 0.5], ["O", "6c", 0, 0, 0.2253]], "relaxed_in": "r²SCAN", "starting_structure": "a calculated one from the Materials Project"}, "ground_state": {"method": "r²SCAN", "program": "dft", "energy_above_hull_meV_per_atom": 0, "magnetic_order": "none"}, "notes_on_the_results": {"notes": ["With spin–orbit coupling the valence top is at Γ, so the holes' masses may differ from these."]}, "run_times": {"this_property": ["r²SCAN single point with band energies, 6 runs (4 atoms, 196 k-points): from 4 s (bands at 1 k-point) to 9 s (bands at 320 k-points) on 4 vCPUs (AMD EPYC), summing to 43 s.", "BoltzTraP2, band interpolation and Boltzmann transport (4 atoms, 4 bands, 604 irreducible k-points): 10 s on 4 vCPUs (Intel Xeon).", "Together these used 3.5 vCPU-minutes."]}}